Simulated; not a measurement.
{"formula": "Cs2Te5", "space_group": "Cmcm", "property": "electric field gradients and quadrupole couplings", "method": {"name": "r²SCAN+rVV10", "program": "dft", "known_error": "In our tests on 74 crystals, 83 quadrupole couplings of various elements lay typically 10% from the measured ones, and within 25% four times in five, though small ones can be far off."}, "notes": ["The gradients are for atoms at rest. Vzz is the tensor's principal value of largest size. A coupling is the size of eQVzz/h, for the isotope's tabulated quadrupole moment Q (Stone, IAEA, INDC(NDS)-0833, 2021). A site's number counts its element's sites in the structure's order.", "Spin–orbit coupling is left out, which can move the gradients at and beside Te. In our tests it moved some heavy elements' by next to nothing, and Bi's in Bi₂Se₃ by over half.", "The remaining notes are on the crystal's structure and ground state.", "Without spin–orbit coupling, a narrow gap in r²SCAN+rVV10 of a compound of Sb, Te, Hg or Tl can be too wide as well as too narrow."], "caution": "Some of these results are doubtful; see the notes after them.", "values": {"sites": {"Cs1": {"Vzz_1e21_V_per_m2": 1.2, "asymmetry": 0.48, "Vzz_axis": "along a", "isotope": "133Cs", "quadrupole_coupling_size_MHz": 0.099, "highest_NQR_line_MHz": 0.021}, "Cs2": {"Vzz_1e21_V_per_m2": -4.65, "asymmetry": 0.09, "Vzz_axis": "along c", "isotope": "133Cs", "quadrupole_coupling_size_MHz": 0.386, "highest_NQR_line_MHz": 0.083}, "Te1": {"Vzz_1e21_V_per_m2": -91.6, "asymmetry": 0.05}, "Te2": {"Vzz_1e21_V_per_m2": 62.9, "asymmetry": 0.98}}}, "structure": {"cell": {"a": 9.37, "b": 12.266, "c": 10.166}, "sites": [["Cs", "4c", 0, 0.0689, 0.25], ["Cs", "4c", 0, 0.711, 0.25], ["Te", "4c", 0, 0.3881, 0.25], ["Te", "16h", 0.2317, 0.3915, 0.0386]], "relaxed_in": "r²SCAN+rVV10", "starting_structure": "a calculated one from the Materials Project"}, "ground_state": {"method": "r²SCAN+rVV10", "program": "dft", "energy_above_hull_meV_per_atom": 0, "magnetic_order": "none"}, "notes_on_the_results": {"notes": ["Where the asymmetry is near 1, Vzz's sign and axis say little."]}, "run_times": {"this_property": ["r²SCAN+rVV10 single point with electric field gradients (14 atoms, 60 k-points): 27 s on 4 vCPUs (AMD EPYC)."]}}